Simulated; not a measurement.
{"formula": "Rb2NpCl4F2", "space_group": "C2/m", "property": "Mössbauer parameters", "of": {"nucleus": "237Np"}, "method": {"name": "r²SCAN", "program": "dft", "known_error": "In our tests its isomer shifts missed 6 measured ones by 6 mm/s on average, of a range of 92."}, "notes": ["The parameters are for atoms at rest. They are calculated with harder PAW data than usual. Velocities are for the γ ray of 59.54 keV. They are calculated without the U, on the structure and in the magnetic order that r²SCAN+U gave. The coupling is eQVzz, for the ground level's tabulated quadrupole moment Q of +3886 mb (Stone, IAEA, INDC(NDS)-0833, 2021).", "The isomer shift is against NpAl₂, from the density at the nucleus by a straight line that is fitted to the measured shifts of 6 sites. So few sites, of which only one is in a metal, make the known error itself unsure. The one of Np(VI) was missed by 16 mm/s when it was left out of the fit. We haven't compared this nucleus's calculated couplings with measured ones.", "Spin–orbit coupling is left out, which can move the gradients at and beside Np. In our tests it moved some heavy elements' by next to nothing, and Bi's in Bi₂Se₃ by over half.", "The gradients are those of the magnetic state, whose order, uneven filling of the orbitals or slight distortion can give a site a gradient or an asymmetry that the structure's symmetry forbids.", "The remaining notes are on the crystal's structure and ground state.", "The ground state's moments on neptunium are the spins alone, without the orbital moments that spin–orbit coupling brings. The real moments on neptunium, and their order, may be quite different, or they may vanish.", "With spin–orbit coupling a gap in r²SCAN+U is usually too narrow, so it needn't be nearer the real one than the gap without.", "r²SCAN+U can choose the wrong magnetic order, or give one to a crystal that really has none."], "caution": "The crystal's structure or ground state is in some doubt; see the notes after the results.", "structure": {"cell": {"a": 11.637, "b": 7.573, "c": 5.665, "beta": 100.24}, "sites": [["Rb", "4i", 0.3336, 0, 0.6785], ["Np", "2a", 0, 0, 0], ["Cl", "8j", 0.1038, 0.2552, 0.7942], ["F", "4i", 0.1421, 0, 0.2855]], "relaxed_in": "r²SCAN+U (U = 1 eV on Np)", "starting_structure": "a calculated one from the Alexandria database"}, "values": {"sites": {"Np": {"isomer_shift_mm_per_s": -6, "quadrupole_coupling_mm_per_s": null}}}, "ground_state": {"method": "r²SCAN+U", "program": "dft", "energy_above_hull_meV_per_atom": 13, "magnetic_order": "ferromagnetic", "kind_of_order_is_decided_in_this_method": false}, "notes_on_the_results": {"notes": ["At Np the calculation gives a quadrupole coupling eQVzz of −71.56 mm/s, from Vzz = −36.6 towards a neighbouring F and η = 0.26, with Vzz in 10²¹ V/m².", "No quadrupole coupling is given as a value, since the f shell may be partly filled, and this calculation can't be relied on for which of its orbitals are filled.", "No hyperfine field is given, since at Np it usually comes mostly from the 5f electrons' orbital moment, which needs spin–orbit coupling.", "The remaining notes are on the crystal's structure and ground state.", "The magnetic order is undecided, since the lowest states are too close to rank with confidence.", "The gap depends on the order: in r²SCAN+U and on the same k-points, another state, with opposed spins and no net moment, has a gap that is 0.12 eV wider.", "The electrons with a U may settle in several states, and this is the lowest that a search found in this cell."]}, "run_times": {"this_property": ["r²SCAN single point (9 atoms, 36 k-points, spin-polarised): 20 s on 4 vCPUs (Intel Xeon).", "r²SCAN single point (9 atoms, 180 k-points, spin-polarised): 24 s on 16 vCPUs (Intel Xeon).", "r²SCAN single point with electric field gradients (9 atoms, 180 k-points, spin-polarised, 800 eV cutoff): 57 s on 16 vCPUs (Intel Xeon).", "Together these used 23 vCPU-minutes."]}}